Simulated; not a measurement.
{"formula": "RhGa5", "space_group": "I4/mcm", "property": "plasma frequency and Fermi velocity", "method": {"name": "r²SCAN", "program": "The DFT code and BoltzTraP2 26.3.1", "known_error": "In our tests on 28 metals, its plasma frequencies missed the measured ones by 13% in the median and were mostly too high, most of all in the magnets Fe and FeSn, at 1.7 and 2.6 times the measured."}, "notes": ["BoltzTraP2 interpolated the bands from 1639 irreducible k-points. The sums over the Fermi surface are at 300 K, without spin–orbit coupling. The plasma frequency is Drude's, unscreened. All electrons are taken to have one mean free path λ, which isn't calculated. Correlations that make electrons heavier are left out."], "structure": {"cell": {"a": 6.463, "c": 9.59}, "sites": [["Rh", "4a", 0, 0, 0.25], ["Ga", "4c", 0, 0, 0], ["Ga", "16l", 0.1494, 0.6494, 0.1425]], "relaxed_in": "r²SCAN", "starting_structure": "a calculated one, made by putting other elements into a structure from the Materials Project or the Crystallography Open Database and relaxing it with the learned potential PET-OMat"}, "values": {"plasma_frequency_eV": 3.97, "rms_fermi_velocity_1e5_m_per_s": 5.16, "resistivity_times_mean_free_path_1e-16_ohm_m2": 17.5, "lowest_plasma_frequency_eV": 3.72, "highest_plasma_frequency_eV": 4.42, "resistivity_times_mean_free_path_along_best_axis_1e-16_ohm_m2": 13.9, "resistivity_times_mean_free_path_along_worst_axis_1e-16_ohm_m2": 20.0}, "ground_state": {"method": "r²SCAN", "program": "dft", "energy_above_hull_meV_per_atom": 1, "magnetic_order": "none"}, "notes_on_the_results": {"notes": ["The plasma frequency is 3.72 eV in the ab plane and 4.42 along c, with a root mean square of 3.97. On their own k-mesh, these sums have 0.38 states per eV and atom at the Fermi level.", "The resistivity times λ is 20.0 × 10⁻¹⁶ Ω m² in the ab plane and 13.9 along c, with a harmonic mean of 17.5."]}, "run_times": {"this_property": ["r²SCAN single point with band energies (12 atoms, 6×6×6 k-mesh, bands at 40 k-points): 14 s on 4 vCPUs (AMD EPYC).", "r²SCAN single point with band energies, 8 runs (12 atoms, 6×6×6 k-mesh): from 8 s (bands at 102 k-points) to 30 s (bands at 1,639 k-points) on 16 vCPUs, summing to 2.5 min.", "BoltzTraP2, band interpolation and Boltzmann transport, 5 runs (12 atoms, 3 bands): from 6 s (40 irreducible k-points) to 18 s (1,639 irreducible k-points) on 4 vCPUs (AMD EPYC), summing to 45 s.", "Together these used 44 vCPU-minutes."]}}